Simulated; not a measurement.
{"formula": "La2FeIr2", "space_group": "Immm", "property": "plasma frequency and Fermi velocity", "method": {"name": "r²SCAN", "program": "The DFT code and BoltzTraP2 26.3.1", "known_error": "In our tests on 28 metals, its plasma frequencies missed the measured ones by 13% in the median and were mostly too high, most of all in the magnets Fe and FeSn, at 1.7 and 2.6 times the measured."}, "notes": ["BoltzTraP2 interpolated the bands from 5578 irreducible k-points. The sums over the Fermi surface are at 300 K, without spin–orbit coupling, averaged over magnetic domains. The plasma frequency is Drude's, unscreened. All electrons are taken to have one mean free path λ, which isn't calculated. Correlations that make electrons heavier are left out.", "These are the figures of the magnetic order that is given, and can change much with that order.", "The remaining notes are on the crystal's structure and ground state.", "r²SCAN puts the magnetic metals Cr, Fe and Co too low in energy beside many of their compounds, so one that has been made can seem unstable, most of all where that element is among its competing phases.", "r²SCAN can give a metal moments that are too large, or that the real one lacks, and can choose the wrong order."], "values": {"plasma_frequency_eV": 3.03, "rms_fermi_velocity_1e5_m_per_s": 3.38, "resistivity_times_mean_free_path_1e-16_ohm_m2": 20.2, "lowest_plasma_frequency_eV": 2.69, "highest_plasma_frequency_eV": 3.43, "resistivity_times_mean_free_path_along_best_axis_1e-16_ohm_m2": 16.2, "resistivity_times_mean_free_path_along_worst_axis_1e-16_ohm_m2": 23.1}, "structure": {"cell": {"a": 4.164, "b": 5.902, "c": 8.898}, "sites": [["La", "4i", 0, 0, 0.3039], ["Fe", "2b", 0, 0.5, 0.5], ["Ir", "4g", 0, 0.2464, 0]], "relaxed_in": "r²SCAN", "starting_structure": "a calculated one from the Alexandria database"}, "ground_state": {"method": "r²SCAN", "program": "dft", "energy_above_hull_meV_per_atom": 63, "magnetic_order": "antiferromagnetic"}, "notes_on_the_results": {"notes": ["The plasma frequency is 3.43 eV along c, 2.91 along b and 2.69 along a, with a root mean square of 3.03. On their own k-mesh, these sums have 0.67 states per eV and atom at the Fermi level.", "The resistivity times λ is 16.2 × 10⁻¹⁶ Ω m² along c, 22.9 along a and 23.1 along b, with a harmonic mean of 20.2."]}, "run_times": {"this_property": ["r²SCAN single point with band energies, 22 runs (10 atoms, 432 k-points, spin-polarised): from 30 s (bands at 557 k-points) to 75 s (bands at 489 k-points) on 16 vCPUs, summing to 15 min.", "BoltzTraP2, band interpolation and Boltzmann transport, 4 runs (10 atoms): from 5 s (10 bands, 114 irreducible k-points) to 25 s (14 bands, 1,957 irreducible k-points) on 4 vCPUs (AMD EPYC), summing to 44 s.", "BoltzTraP2, band interpolation and Boltzmann transport (10 atoms, 14 bands, 5,578 irreducible k-points): 4.3 min on 32 vCPUs (AMD EPYC).", "Together these used 6.4 vCPU-hours."]}}